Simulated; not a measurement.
{"material": "amorphous SiO₂/largely crystalline HfO₂ with an oxide layer of Cs", "family": "dipole layers between amorphous silica and largely crystalline hafnia", "design": {"dopant": "Cs", "codopant": null, "share": 50}, "added_cations_1e14_per_cm2": {"Cs": 7.26}, "method": "Learned potentials made this structure. NEP89 quenched the two films, and PET-MAD relaxed them, and then, with every mass set to 25 u, melted the middle of the stack at 5000 K, held it at 3200 K for 4.5 ps, cooled it to 1400 K in 9 ps and then to 100 K, and relaxed it. r²SCAN at 500 eV (PAW, Γ point, dipole correction) then relaxed it for up to 12 steps, towards 0.12 eV/Å. Atoms tagged 0 stayed where the potentials put them, and those tagged 2 moved as one body. The undoped stacks' and crystalline oxides' values were calculated beforehand in the DFT code, with the same PAW files. A threshold shift is the vacuum step of a blank, which is the same stack with a layer of HfO₂, less this stack's.", "check_against_measurements": "This method missed its check: for six elements, differences between mean shifts were 0.32 V off, where 0.25 was allowed and predicting no change gives 0.44. That supports a large change's direction, and not its size. The other quantities are unchecked. No measured shift was compared for Cs.", "limits": "There is no silicon channel, gate metal or fixed charge, and the layer was put at the interface by hand. The potentials have no explicit long-range electrostatics. PET-MAD's energies favour large dipoles more than r²SCAN's do, so it probably exaggerates differences between layers. The slab's free faces can set its gap. The melt's height is fixed by an assumed volume for each oxide, which the added thickness mostly repeats.", "note": "This is one small glass. Its step scatters from glass to glass by 0.6 to 1.2 V, depending on the layer, so only the mean of many is a prediction. A state's shares are as the DFT code divides it among the atoms, and another division would give other shares.", "zero_of_the_shifts": "The blank only adds HfO₂ to HfO₂, which should shift nothing, yet its vacuum step lies 0.26 ± 0.05 V from that of the stack with no layer, for an unknown cause. So the zero of these shifts is unsure by about that much, and those from the blank were mostly more negative than the measured ones.", "threshold_shift_of_all_cells_V": {"mean": -2.41, "standard_error": 0.131, "cells": 118, "mean_from_the_stack_with_no_layer": -2.133}, "r2SCAN": {"vacuum_step_hafnia_less_silica_eV": -1.234, "slab_gap_eV": 2.531, "highest_filled_state_shares": {"O": 0.95, "Si": 0.03, "Hf": 0.0, "Cs": 0.02}, "lowest_empty_state_shares": {"O": 0.4, "Si": 0.01, "Hf": 0.09, "Cs": 0.51}, "threshold_shift_V": 0.18, "largest_force_left_eV_per_angstrom": 0.06, "dopants": {"Cs": {"effective_coordination_number": 4.47, "oxygen_bond_angstrom": 2.981, "share_of_its_oxygens_on_Si": 0.58, "share_of_its_oxygens_on_Hf": 0.42}}, "Si_O_Si_bridges": 47, "oxygens_on_one_Si": 3, "O_O_bonds": 0}, "structure_from_the_learned_potentials": {"cell_angstrom": [10.5, 10.5, 31.0], "elements": "O Si O O O Si Si Si Si O O Si O O Si O O Si O O O Si O O O O O Si Si Si O O O O O Si O Si O Si O O O Si Si O O O Si Si O O Si O Si O O O O O O Si O O Si O O O O O O Si Hf O O Hf O Hf O Hf O O Hf O Hf O O O O O Hf Hf Hf O O Hf O O O Hf O Hf O Hf O O O O Hf Hf Hf Hf O Hf O O O Hf O O O O O Hf O Hf O O O O Hf O O O O Hf O O O O O Hf O O O Cs Cs Cs O Cs Cs Cs Cs O Cs O", "tags": "000101101000011110101101111000110100010111000001100111101000011001010111222211211122221111112221221122221111221112222112212122111112211121222211111111111111", "positions_angstrom": [[9.705, 2.914, 5.503], [5.353, 4.503, 6.914], [2.316, 9.972, 6.027], [6.2, 3.614, 10.78], [0.91, 6.389, 7.843], [9.009, 6.115, 12.26], [4.949, 0.416, 13.192], [0.956, 6.766, 6.244], [1.324, 7.103, 11.86], [6.154, 0.969, 8.109], [7.594, 1.298, 5.941], [10.492, 2.656, 8.653], [0.578, 3.699, 7.557], [7.852, 0.7, 11.072], [4.863, 2.715, 11.068], [1.413, 7.21, 10.239], [2.192, 10.109, 10.443], [9.18, 1.547, 6.279], [6.051, 9.828, 12.637], [6.654, 5.392, 6.534], [1.276, 3.382, 11.791], [2.056, 9.982, 12.074], [1.204, 1.643, 9.031], [0.758, 0.208, 12.616], [8.83, 6.436, 10.654], [5.221, 1.793, 12.311], [9.453, 4.523, 12.312], [7.882, 5.614, 7.54], [3.874, 9.891, 6.564], [2.011, 6.292, 9.029], [10.406, 6.938, 12.59], [6.306, 6.237, 10.106], [5.508, 2.968, 6.396], [2.242, 5.781, 12.208], [10.183, 0.298, 5.93], [0.75, 9.684, 6.493], [4.953, 0.424, 5.861], [7.655, 7.177, 9.84], [9.308, 1.839, 7.878], [2.368, 4.441, 11.289], [10.112, 10.459, 10.333], [3.811, 3.827, 11.608], [0.666, 5.363, 5.421], [6.073, 1.426, 6.543], [3.725, 6.947, 6.726], [9.153, 5.271, 6.695], [5.13, 4.514, 8.535], [2.24, 4.837, 9.721], [10.161, 3.298, 11.548], [10.303, 4.247, 6.236], [4.221, 5.457, 6.269], [9.919, 3.386, 9.961], [0.959, 0.077, 9.474], [5.481, 10.128, 10.238], [6.324, 4.693, 9.6], [3.804, 10.355, 8.128], [9.614, 1.98, 12.242], [2.442, 7.147, 5.79], [4.506, 8.368, 6.489], [0.769, 9.697, 8.126], [0.193, 8.203, 6.027], [6.847, 9.98, 11.179], [5.085, 0.804, 14.7], [7.91, 7.113, 8.19], [4.909, 0.551, 9.078], [2.079, 8.376, 12.473], [7.689, 4.542, 8.761], [4.323, 1.914, 9.786], [3.37, 6.848, 8.323], [3.433, 10.473, 12.776], [7.376, 8.57, 10.542], [9.51, 0.338, 11.835], [0.921, 6.536, 25.141], [0.913, 2.534, 23.573], [0.921, 5.06, 23.757], [4.419, 1.282, 25.153], [5.704, 1.149, 21.496], [1.633, 0.31, 19.12], [2.67, 5.386, 25.573], [0.588, 1.994, 21.612], [9.962, 6.562, 21.099], [9.611, 9.001, 21.868], [6.168, 3.946, 24.047], [6.171, 0.134, 25.579], [0.917, 1.279, 25.152], [7.917, 10.313, 23.758], [4.848, 8.993, 19.469], [2.558, 1.442, 17.74], [1.587, 8.785, 19.381], [9.208, 1.275, 21.584], [6.037, 4.772, 19.934], [4.176, 2.551, 21.433], [7.919, 6.535, 25.143], [4.416, 7.783, 23.565], [0.919, 10.314, 23.751], [7.449, 2.166, 21.215], [2.668, 2.576, 25.527], [7.914, 2.536, 23.567], [7.492, 3.542, 19.682], [1.161, 8.288, 21.268], [6.171, 7.825, 25.521], [7.918, 1.284, 25.151], [4.42, 10.31, 23.764], [2.669, 3.944, 24.051], [10.231, 0.183, 18.467], [2.154, 6.58, 21.227], [0.756, 0.066, 20.965], [6.603, 8.367, 17.081], [6.169, 9.197, 24.049], [9.668, 9.2, 24.037], [8.211, 7.498, 21.529], [2.617, 3.362, 18.453], [2.848, 9.165, 21.964], [4.42, 6.53, 25.148], [2.663, 7.828, 25.518], [9.661, 2.58, 25.529], [7.915, 7.785, 23.558], [0.909, 5.116, 20.998], [1.303, 4.807, 19.113], [9.67, 5.391, 25.571], [4.418, 5.059, 23.758], [5.737, 5.978, 18.383], [9.669, 7.831, 25.508], [4.646, 9.818, 21.241], [4.416, 2.532, 23.568], [2.668, 9.196, 24.043], [2.407, 3.564, 21.861], [10.001, 3.772, 21.843], [6.737, 6.419, 20.756], [5.965, 3.725, 21.816], [6.364, 7.86, 18.856], [9.67, 0.136, 25.569], [6.169, 5.384, 25.571], [3.347, 0.954, 20.551], [8.147, 8.495, 19.724], [9.186, 10.26, 20.097], [2.664, 0.134, 25.572], [6.324, 8.99, 21.938], [7.918, 5.063, 23.756], [0.921, 7.785, 23.554], [6.166, 2.577, 25.522], [9.667, 3.948, 24.052], [1.072, 2.328, 19.725], [4.309, 3.61, 19.659], [7.818, 6.339, 13.264], [5.546, 0.731, 17.417], [4.893, 7.237, 12.309], [9.102, 8.629, 15.185], [7.632, 0.868, 19.682], [9.49, 2.936, 17.757], [6.03, 6.03, 15.568], [2.311, 2.234, 14.659], [2.803, 6.975, 17.663], [2.97, 4.189, 16.822], [7.434, 2.802, 13.779], [8.848, 9.802, 12.831]]}, "structure_after_r2SCAN": {"cell_angstrom": [10.5, 10.5, 31.0], "elements": "O Si O O O Si Si Si Si O O Si O O Si O O Si O O O Si O O O O O Si Si Si O O O O O Si O Si O Si O O O Si Si O O O Si Si O O Si O Si O O O O O O Si O O Si O O O O O O Si Hf O O Hf O Hf O Hf O O Hf O Hf O O O O O Hf Hf Hf O O Hf O O O Hf O Hf O Hf O O O O Hf Hf Hf Hf O Hf O O O Hf O O O O O Hf O Hf O O O O Hf O O O O Hf O O O O O Hf O O O Cs Cs Cs O Cs Cs Cs Cs O Cs O", "tags": "000101101000011110101101111000110100010111000001100111101000011001010111222211211122221111112221221122221111221112222112212122111112211121222211111111111111", "positions_angstrom": [[9.705, 2.914, 5.503], [5.353, 4.503, 6.914], [2.316, 9.972, 6.027], [6.241, 3.584, 10.772], [0.91, 6.389, 7.843], [9.087, 6.106, 12.251], [5.011, 0.362, 13.188], [0.956, 6.766, 6.244], [1.423, 7.099, 11.85], [6.154, 0.969, 8.109], [7.594, 1.298, 5.941], [10.492, 2.656, 8.653], [0.578, 3.699, 7.557], [7.94, 0.569, 11.155], [4.939, 2.683, 11.142], [1.43, 7.213, 10.235], [2.247, 10.096, 10.388], [9.18, 1.547, 6.279], [6.08, 9.765, 12.594], [6.654, 5.392, 6.534], [1.308, 3.411, 11.788], [2.148, 9.97, 12.015], [1.204, 1.643, 9.031], [0.871, 0.203, 12.583], [8.877, 6.401, 10.645], [5.355, 1.786, 12.399], [9.478, 4.514, 12.336], [7.882, 5.614, 7.54], [3.874, 9.891, 6.564], [2.011, 6.292, 9.029], [10.498, 6.923, 12.567], [6.326, 6.212, 10.145], [5.508, 2.968, 6.396], [2.354, 5.79, 12.201], [10.183, 0.298, 5.93], [0.75, 9.684, 6.493], [4.953, 0.424, 5.861], [7.683, 7.134, 9.847], [9.308, 1.839, 7.878], [2.433, 4.434, 11.294], [10.164, 10.387, 10.403], [3.855, 3.783, 11.64], [0.666, 5.363, 5.421], [6.073, 1.426, 6.543], [3.725, 6.947, 6.726], [9.153, 5.271, 6.695], [5.13, 4.514, 8.535], [2.278, 4.844, 9.73], [10.195, 3.314, 11.546], [10.303, 4.247, 6.236], [4.221, 5.457, 6.269], [9.939, 3.409, 9.956], [0.969, 0.067, 9.48], [5.528, 10.08, 10.177], [6.326, 4.675, 9.604], [3.804, 10.355, 8.128], [9.691, 1.976, 12.208], [2.442, 7.147, 5.79], [4.506, 8.368, 6.489], [0.769, 9.697, 8.126], [0.193, 8.203, 6.027], [6.854, 9.93, 11.134], [5.127, 0.595, 14.73], [7.91, 7.113, 8.19], [4.909, 0.551, 9.078], [2.191, 8.374, 12.448], [7.689, 4.542, 8.761], [4.361, 1.866, 9.876], [3.37, 6.848, 8.323], [3.505, 10.511, 12.7], [7.436, 8.518, 10.58], [9.612, 0.321, 11.932], [1.078, 5.956, 25.305], [1.07, 1.953, 23.737], [1.078, 4.479, 23.921], [4.576, 0.702, 25.318], [5.874, 0.6, 21.637], [1.795, -0.258, 19.294], [2.828, 4.805, 25.738], [0.767, 1.429, 21.771], [10.107, 6.008, 21.262], [9.755, 8.452, 22.031], [6.326, 3.365, 24.211], [6.328, -0.447, 25.744], [1.074, 0.698, 25.317], [8.074, 9.732, 23.923], [5.024, 8.484, 19.614], [2.747, 0.88, 17.939], [1.746, 8.21, 19.542], [9.372, 0.735, 21.713], [6.189, 4.238, 20.087], [4.351, 2.007, 21.602], [8.076, 5.954, 25.308], [4.573, 7.202, 23.73], [1.076, 9.734, 23.916], [7.621, 1.63, 21.351], [2.825, 1.995, 25.692], [8.071, 1.955, 23.732], [7.666, 3.034, 19.838], [1.319, 7.717, 21.43], [6.329, 7.244, 25.685], [8.075, 0.703, 25.316], [4.577, 9.73, 23.929], [2.826, 3.363, 24.216], [10.398, -0.362, 18.623], [2.304, 6.01, 21.422], [0.904, -0.501, 21.124], [6.799, 7.835, 17.232], [6.326, 8.616, 24.213], [9.825, 8.619, 24.202], [8.355, 6.957, 21.684], [2.762, 2.809, 18.649], [3.005, 8.599, 22.124], [4.577, 5.949, 25.313], [2.82, 7.247, 25.683], [9.818, 1.999, 25.694], [8.072, 7.204, 23.723], [1.048, 4.563, 21.179], [1.444, 4.267, 19.297], [9.827, 4.81, 25.735], [4.575, 4.478, 23.922], [5.903, 5.434, 18.519], [9.826, 7.25, 25.673], [4.804, 9.271, 21.402], [4.573, 1.951, 23.732], [2.825, 8.616, 24.208], [2.565, 3.0, 22.029], [10.154, 3.198, 22.019], [6.894, 5.884, 20.893], [6.133, 3.18, 21.976], [6.525, 7.322, 19.002], [9.827, -0.445, 25.733], [6.326, 4.803, 25.736], [3.474, 0.414, 20.775], [8.3, 7.957, 19.879], [9.34, 9.714, 20.245], [2.822, -0.447, 25.736], [6.472, 8.427, 22.099], [8.076, 4.482, 23.92], [1.078, 7.204, 23.719], [6.323, 1.996, 25.687], [9.824, 3.367, 24.217], [1.212, 1.774, 19.875], [4.467, 3.063, 19.821], [7.941, 6.42, 13.279], [5.671, 0.192, 17.488], [5.1, 7.082, 12.594], [9.245, 8.352, 15.201], [7.801, 0.348, 19.805], [9.633, 2.4, 17.944], [6.408, 5.466, 15.687], [2.315, 1.891, 14.823], [2.929, 6.415, 17.749], [3.049, 3.632, 17.011], [7.755, 1.945, 14.184], [9.015, 10.059, 13.195]]}, "run_times": ["melt and quench of 2 cells with the learned potential PET-MAD, 64 runs (156 atoms): 2,062 to 5,764 s each on 4 vCPUs (AMD EPYC, Intel Xeon).", "r²SCAN relaxation, 125 runs (156 atoms): 145 to 1,074 s each on 16 vCPUs (AMD EPYC, Intel Xeon).", "HSE06 single point, 4 runs (156 atoms): 440 to 993 s each on 16 vCPUs (AMD EPYC, Intel Xeon)."]}